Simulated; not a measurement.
{"formula": "NaBr", "space_group": "Fm-3m", "property": "an insulator's optical gap, which is its quasiparticle gap less the exciton's binding", "method": {"name": "G₀W₀ with the Bethe–Salpeter equation, starting from the crystal as relaxed in r²SCAN+rVV10", "program": "dft", "as_run": ["Optical gap by G₀W₀ and the Bethe–Salpeter equation, in the DFT code, from r²SCAN's states on its structure from r²SCAN+rVV10. Spin–orbit coupling, phonons and the ions' screening are left out."], "by_quantity": ["optical gap: G₀W₀ and the Bethe–Salpeter equation, for the lowest exciton, which may be dark or indirect"], "in_general": "The lowest singlet exciton's binding energy is taken off G₀W₀'s gap from r²SCAN, which copper can make 1 eV too low. Spin–orbit coupling, phonons and the ions' screening are left out. The result missed 45 measured optical gaps above 3 eV by 0.4 eV on average, against HSE06's 0.8. It was 0.3 eV too high in d⁰ and f⁰ oxides under 5 eV, probably partly because our basis is incomplete, and averaged 0.3 too low above 5 eV. The DFT code calculates the quasiparticle levels and solves the equation. Our own scripts extrapolate both in k-points and basis, subtract the binding from the gap, and use the Wannier–Mott formula for an exciton that is too wide.", "caveats": ["No parameter was fitted to measurement, but r²SCAN is G₀W₀'s usual start here because it came nearest to measured gaps in tests, which may have included this crystal."]}, "notes": ["Optical gap by G₀W₀ and the Bethe–Salpeter equation, in the DFT code, from r²SCAN's states on its structure from r²SCAN+rVV10. Spin–orbit coupling, phonons and the ions' screening are left out."], "structure": {"cell": {"a": 5.897}, "sites": [["Na", "4a", 0, 0, 0], ["Br", "4b", 0.5, 0.5, 0.5]], "relaxed_in": "r²SCAN+rVV10", "starting_structure": "a measured one from the Crystallography Open Database"}, "values": {"optical_gap_by_G₀W₀_and_the_Bethe–Salpeter_equation_in_eV": 6.65, "energy_of_the_lowest_direct_exciton_by_G₀W₀_and_the_Bethe–Salpeter_equation_in_eV": 6.65, "excess_of_the_least_direct_gap_over_the_band_gap_by_G₀W₀_before_the_exciton_in_eV": 0, "binding_energy_of_the_exciton_that_the_optical_gap_counts_in_eV": 0.65, "band_gap_by_G₀W₀_before_the_exciton_in_eV": 7.3, "is_found_to_have_a_dark_or_weak_lowest_exciton_with_no_bright_line_within_0.4_eV_(counted_as_no_if_its_brightness_isn't_calculated)": false}, "notes_on_the_results": {"notes": ["Band gap by G₀W₀: 7.30 eV, direct, at Γ.", "On r²SCAN's bands, all moved by one shift, the equation binds the lowest singlet exciton by 0.67 eV below the least direct gap, with an electronic permittivity of 2.47 in the random-phase approximation, after numerical corrections to the 0.67 and 0.65 eV that meshes of 729 and 1331 k-points give. On G₀W₀'s own levels, by a run on a coarse mesh, that becomes 0.65 eV.", "The lowest singlet (3 states alike) is bright.", "Optical gap: 6.65 eV, with a numerical error of about 0.06 eV."], "on_the_method": {"uncertainty_of_the_calculation": {"optical gap": "0.06 eV"}}}, "run_times": {"this_calculation": ["G₀W₀@r²SCAN quasiparticle energies with their ground state, 6 runs (2 atoms): from 2 s (2×2×2 k-mesh, 124 bands, 100 eV screening cutoff) to 3.5 min (2×2×2 k-mesh, 1,724 bands, 600 eV screening cutoff) on 4 vCPUs (Intel Xeon), summing to 6.7 min.", "r²SCAN single point, 2 runs (2 atoms): 1 s (6×6×6 k-mesh) and 1 s (9×9×9 k-mesh) on 4 vCPUs (Intel Xeon).", "r²SCAN single point with band energies, 4 runs (2 atoms): from 1 s (6×6×6 k-mesh, bands at 45 k-points) to 2 s (9×9×9 k-mesh, bands at 16 k-points) on 4 vCPUs (Intel Xeon), summing to 6 s.", "r²SCAN DFPT permittivity and Born charges with their ground state (2 atoms, 6×6×6 k-mesh, 6×6×6 k-mesh for the field's response in a reduced basis, 10×10×10 k-mesh for the sum of the electric susceptibility): 11 s on 4 vCPUs (Intel Xeon).", "BSE@r²SCAN singlet and triplet excitons with their ground state and RPA screening, 5 runs (2 atoms): from 2 s (5×5×5 k-mesh, 3 valence and 1 conduction band, 41 empty bands in the screening, 50 eV screening cutoff) to 49 s (11×11×11 k-mesh, 3 valence and 1 conduction band, 41 empty bands in the screening, 50 eV screening cutoff) on 16 vCPUs, summing to 70 s.", "BSE@G₀W₀@r²SCAN singlet exciton with its quasiparticle energies and ground state (2 atoms, 5×5×5 k-mesh, 3 valence and 1 conduction band, 116 empty bands in the screening, 100 eV screening cutoff): 5 s on 16 vCPUs (Intel Xeon).", "Together these used 48 vCPU-minutes."]}}